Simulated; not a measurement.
{"formula": "Tl2MnCrF6", "space_group": "I4/mmm", "property": "relaxed structure and formation energy", "method": {"name": "r²SCAN+U (U = 1.7 eV on Mn and 1 eV on Cr)", "program": "our DFT code", "known_error": "On oxides and halides with a U in our tests, it missed measured formation enthalpies by 0.03 eV per atom and volumes by 1% on average. Its competing phases and elements may have used any of our builds. Put on one zero, their energies agreed within 0.13 meV per atom in nine of ten, but about one magnetic run in fifty ended in another state."}, "notes": ["A learned potential took the relaxation's first steps, and DFT finished it. No distortion of lower symmetry was looked for, except any that an order of spins or orbitals brings, so the crystal may be unstable against one.", "The values with spin–orbit coupling rest on a further run, with no atom moved and the spins started along c. All the others leave it out. In our tests on six compounds, our DFT code and VASP differed by 0.01 eV per atom on average in the coupling's effect on the formation energy.", "The hull is built from a list of measured and predicted phases of these elements, in the same method. Most of those were relaxed by a learned potential and then loosely by DFT, which in a few left the potential's cell as it was.", "The energies of the metals with a U, and of O₂, F₂ and Cl₂, each have a shift that is fitted to measured formation enthalpies.", "In our tests on fluorides of Cr and Co, the method favoured the metal's higher valence by about 0.2 eV per metal atom, which bears on the energy above the hull.", "A label such as F1 counts that element's sites, in the structure's order.", "The formation energy is relative to hcp Tl, Mn's fitted energy, Cr's fitted energy and F₂'s fitted energy.", "Our list of phases has no other structure of this formula, so none was compared.", "Its gap is called direct or indirect in the zone of the magnetic cell, which is twice as large as the crystal's primitive cell and folds its bands.", "In our tests on five chlorides and bromides, the gap in r²SCAN with a U was up to 1.5 eV too narrow. We have tested no fluoride, whose gap may be several eV too narrow.", "With spin–orbit coupling a gap in r²SCAN+U is usually too narrow, so it needn't be nearer the real one than the gap without.", "r²SCAN+U can choose the wrong magnetic order, or give one to a crystal that really has none."], "caution": "Some of these results are doubtful; see the notes after them.", "structure": {"cell": {"a": 5.837, "c": 9.017}, "sites": [["Tl", "4d", 0, 0.5, 0.25], ["Mn", "2a", 0, 0, 0], ["Cr", "2b", 0, 0, 0.5], ["F", "4e", 0, 0, 0.2301], ["F", "8h", 0.2587, 0.2587, 0]], "relaxed_in": "r²SCAN+U (U = 1.7 eV on Mn and 1 eV on Cr)", "before_relaxation": {"source": "a calculated one from the Alexandria database", "space_group": "I4/mmm", "cell": {"a": 5.958, "c": 9.094}, "sites": [["Tl", "4d", 0, 0.5, 0.25], ["Mn", "2a", 0, 0, 0], ["Cr", "2b", 0, 0, 0.5], ["F", "4e", 0, 0, 0.2324], ["F", "8h", 0.2573, 0.2573, 0]]}}, "values": {"formation_energy_eV_per_atom": -2.497, "energy_above_hull_meV_per_atom": 25, "band_gap_eV": 1.33, "gap_is_direct": false, "least_direct_gap_eV": 1.49, "density_g_per_cm3": 6.81, "volume_Å3_per_atom": 15.36, "magnetic_order": "antiferromagnetic", "kind_of_order_is_decided_in_this_method": true, "net_moment_μB_per_formula_unit": 0.0, "formation_energy_with_spin_orbit_eV_per_atom": -2.457, "band_gap_with_spin_orbit_eV": 1.17, "dimensions_of_bonding": 3, "is_polar": false, "nearest_neighbours_Å": {"Cr–F": 1.99, "Mn–F": 2.08, "Tl–F": 2.92}, "neighbours": {"Tl": "12 F (4 at 2.92 and 8 at 3.06 Å) [TlF₁₂ cuboctahedron]", "Mn": "6 F (2 at 2.08 and 4 at 2.14 Å) [MnF₆ octahedron]", "Cr": "6 F (4 at 1.99 and 2 at 2.43 Å) [CrF₆ octahedron, uneven bonds]", "F1": "1 Mn at 2.08 Å, 1 Cr at 2.43 Å (Mn–F–Cr 180°) and 4 Tl at 2.92 Å", "F2": "1 Cr at 1.99 Å, 1 Mn at 2.14 Å (Cr–F–Mn 180°) and 4 Tl at 3.06 Å"}, "shortest_distances_of_other_pairs_Å": {"Tl–Mn": 3.69, "Tl–Cr": 3.69}, "lowest_mixture_of_other_formulas": [{"formula": "TlCrF4", "space_group": "C2/c", "share_of_atoms": 0.6, "formation_energy_eV_per_atom": -2.726, "structure_is_by_analogy": true}, {"formula": "MnF2", "space_group": "P4_2/mnm", "share_of_atoms": 0.3, "formation_energy_eV_per_atom": -2.953, "structure_is_from": "the Materials Project"}, {"formula": "Tl", "share_of_atoms": 0.1}], "energy_above_that_mixture_meV_per_atom": 25}, "notes_on_the_results": {"notes": ["Through its 12 F, Tl shares faces with 6 Tl, 4 Mn and 4 Cr, and corners with 12 Tl. Through its 6 F, Mn shares faces with 8 Tl, and corners with 6 Cr. Through its 6 F, Cr shares faces with 8 Tl, and corners with 6 Mn.", "Occupations of the d shells' natural orbitals, out of 1 for each spin, with U = 1 eV on Cr and 1.7 eV on Mn: Mn, majority 1.00 × 3, 0.99 × 2 and minority 0.08, 0.06, 0.03 × 2, 0.02; Cr, majority 0.99 × 3, 0.94, 0.19 and minority 0.12, 0.06, 0.05, 0.04 × 2.", "The electrons with a U may settle in several states, and this is the lowest that a search found in this cell."]}, "run_times": {"relaxation_and_ground_state": ["The learned potential PET-OMat, first guess at the structure, which DFT may not use (10 atoms): 14 s on 4 vCPUs (AMD EPYC).", "Our DFT code, r²SCAN+U single point, 12 runs (spin-polarised): from 4 s (10 atoms, 75 k-points) to 14 s (20 atoms, 32 k-points, light settings) on 4 vCPUs, summing to 99 s.", "Our DFT code, r²SCAN+U search for the lowest filling of the orbitals, 2 runs (spin-polarised, light settings): 6 s (20 atoms, 8 k-points) and 10 s (10 atoms, 16 k-points) on 4 vCPUs.", "Our DFT code, r²SCAN+U relaxation (10 atoms, 75 k-points, spin-polarised, 6 steps): 15 s on 4 vCPUs (AMD EPYC).", "Our DFT code, r²SCAN+U relaxation, 3 runs (spin-polarised): from 10 s (20 atoms, 128 k-points, 4 steps) to 13 s (10 atoms, 256 k-points, 2 steps) on 16 vCPUs, summing to 36 s.", "Our DFT code, r²SCAN+U single point with band energies, 2 runs (20 atoms, 128 k-points, spin-polarised): 16 s (bands at 32 k-points) and 26 s (bands at 64 k-points) on 16 vCPUs (Intel Xeon).", "Our DFT code, r²SCAN+U single point with band energies (20 atoms, 36 k-points, bands at 11 k-points, spin-polarised): 12 s on 4 vCPUs (AMD EPYC).", "Our DFT code, r²SCAN+U+SOC single point with band energies, 2 runs (20 atoms, 36 k-points): 25 s (with a search for the band edges over many further k-points) and 29 s (bands at 11 k-points) on 16 vCPUs (Intel Xeon).", "Together these used 46 vCPU-minutes."]}}